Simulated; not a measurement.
{"formula": "C24H34Cl4N2O4Ti", "space_group": "P-1", "property": "electric field gradients and quadrupole couplings", "method": {"name": "r²SCAN+rVV10", "program": "dft", "known_error": "In our tests on 74 crystals, 83 quadrupole couplings of various elements lay typically 10% from the measured ones, and within 25% four times in five, though small ones can be far off."}, "notes": ["The gradients are for atoms at rest. Vzz is the tensor's principal value of largest size. A coupling is the size of eQVzz/h, for the isotope's tabulated quadrupole moment Q (Stone, IAEA, INDC(NDS)-0833, 2021). A site's number counts its element's sites in the structure's order.", "Our tests had no ²H, and no ¹⁴N in a molecule. Where water or a CH₃, NH₃ or NH₄ group turns, a measured coupling is an average, and can be far smaller.", "The remaining notes are on the crystal's structure and ground state.", "In a crystal of molecules, the gap in r²SCAN+rVV10 was typically 35 to 45% narrower than by G₀W₀ in our tests."], "caution": "Some of these results are doubtful; see the notes after them.", "structure": {"cell": {"a": 8.367, "b": 9.444, "c": 10.092, "alpha": 85.93, "beta": 66.63, "gamma": 66.55}, "sites": [["N", "2i", 0.2226, 0.2072, 0.1771], ["H", "2i", 0.0399, 0.2527, 0.7506], ["H", "2i", 0.0533, 0.0758, 0.39], ["H", "2i", 0.1386, 0.105, 0.5173], ["H", "2i", 0.1227, 0.4632, 0.6209], ["H", "2i", 0.1629, 0.1443, 0.1499], ["H", "2i", 0.2097, 0.7503, 0.3253], ["H", "2i", 0.2169, 0.3976, 0.3727], ["H", "2i", 0.267, 0.7764, 0.4723], ["H", "2i", 0.2698, 0.5966, 0.7074], ["H", "2i", 0.3222, 0.3761, 0.1201], ["H", "2i", 0.3337, 0.586, 0.3978], ["H", "2i", 0.3314, 0.5209, 0.9282], ["H", "2i", 0.3593, 0.2466, 0.443], ["H", "2i", 0.3907, 0.9194, 0.23], ["H", "2i", 0.4614, 0.2808, 0.2616], ["H", "2i", 0.4431, 0.9931, 0.8275], ["H", "2i", 0.4719, 0.9631, 0.3539], ["Ti", "1a", 0, 0, 0], ["C", "2i", 0.0977, 0.1544, 0.4278], ["C", "2i", 0.1056, 0.3105, 0.7875], ["C", "2i", 0.1388, 0.2664, 0.9129], ["C", "2i", 0.1543, 0.4269, 0.7151], ["C", "2i", 0.2242, 0.704, 0.4247], ["C", "2i", 0.2228, 0.3434, 0.9636], ["C", "2i", 0.238, 0.5027, 0.7633], ["C", "2i", 0.2586, 0.3096, 0.0915], ["C", "2i", 0.2714, 0.4608, 0.8866], ["C", "2i", 0.2715, 0.1643, 0.3046], ["C", "2i", 0.3303, 0.2811, 0.3467], ["C", "2i", 0.4329, 0.0023, 0.2624], ["O", "2i", 0.0525, 0.6968, 0.5258], ["O", "2i", 0.0944, 0.1568, 0.9843], ["Cl", "2i", 0.1659, 0.927, 0.7479], ["Cl", "2i", 0.2686, 0.8193, 0.0393]], "relaxed_in": "r²SCAN+rVV10", "starting_structure": "a measured one from the Crystallography Open Database"}, "values": {"sites": {"N": {"Vzz_1e21_V_per_m2": -2.94, "asymmetry": 0.66, "isotope": "14N", "quadrupole_coupling_size_MHz": 1.45, "highest_NQR_line_MHz": 1.33}, "H1": {"Vzz_1e21_V_per_m2": 2.89, "asymmetry": 0.07, "isotope": "2H", "quadrupole_coupling_size_MHz": 0.2, "highest_NQR_line_MHz": 0.153}, "H2": {"Vzz_1e21_V_per_m2": 2.52, "asymmetry": 0.06, "isotope": "2H", "quadrupole_coupling_size_MHz": 0.174, "highest_NQR_line_MHz": 0.133}, "H3": {"Vzz_1e21_V_per_m2": 2.53, "asymmetry": 0.07, "isotope": "2H", "quadrupole_coupling_size_MHz": 0.175, "highest_NQR_line_MHz": 0.134}, "H4": {"Vzz_1e21_V_per_m2": 2.83, "asymmetry": 0.04, "isotope": "2H", "quadrupole_coupling_size_MHz": 0.195, "highest_NQR_line_MHz": 0.148}, "H5": {"Vzz_1e21_V_per_m2": 3.13, "asymmetry": 0.13, "isotope": "2H", "quadrupole_coupling_size_MHz": 0.216, "highest_NQR_line_MHz": 0.169}, "H6": {"Vzz_1e21_V_per_m2": 2.59, "asymmetry": 0.09, "isotope": "2H", "quadrupole_coupling_size_MHz": 0.179, "highest_NQR_line_MHz": 0.138}, "H7": {"Vzz_1e21_V_per_m2": 2.76, "asymmetry": 0.03, "isotope": "2H", "quadrupole_coupling_size_MHz": 0.191, "highest_NQR_line_MHz": 0.144}, "H8": {"Vzz_1e21_V_per_m2": 2.64, "asymmetry": 0.08, "isotope": "2H", "quadrupole_coupling_size_MHz": 0.183, "highest_NQR_line_MHz": 0.141}, "H9": {"Vzz_1e21_V_per_m2": 2.86, "asymmetry": 0.07, "isotope": "2H", "quadrupole_coupling_size_MHz": 0.198, "highest_NQR_line_MHz": 0.152}, "H10": {"Vzz_1e21_V_per_m2": 2.75, "asymmetry": 0.07, "isotope": "2H", "quadrupole_coupling_size_MHz": 0.19, "highest_NQR_line_MHz": 0.146}, "H11": {"Vzz_1e21_V_per_m2": 2.78, "asymmetry": 0.08, "isotope": "2H", "quadrupole_coupling_size_MHz": 0.192, "highest_NQR_line_MHz": 0.148}, "H12": {"Vzz_1e21_V_per_m2": 2.8, "asymmetry": 0.07, "isotope": "2H", "quadrupole_coupling_size_MHz": 0.193, "highest_NQR_line_MHz": 0.149}, "H13": {"Vzz_1e21_V_per_m2": 2.81, "asymmetry": 0.04, "isotope": "2H", "quadrupole_coupling_size_MHz": 0.194, "highest_NQR_line_MHz": 0.147}, "H14": {"Vzz_1e21_V_per_m2": 2.74, "asymmetry": 0.04, "isotope": "2H", "quadrupole_coupling_size_MHz": 0.189, "highest_NQR_line_MHz": 0.144}, "H15": {"Vzz_1e21_V_per_m2": 2.72, "asymmetry": 0.02, "isotope": "2H", "quadrupole_coupling_size_MHz": 0.188, "highest_NQR_line_MHz": 0.142}, "H16": {"Vzz_1e21_V_per_m2": 2.76, "asymmetry": 0.05, "isotope": "2H", "quadrupole_coupling_size_MHz": 0.191, "highest_NQR_line_MHz": 0.145}, "H17": {"Vzz_1e21_V_per_m2": 2.81, "asymmetry": 0.04, "isotope": "2H", "quadrupole_coupling_size_MHz": 0.194, "highest_NQR_line_MHz": 0.147}, "Ti": {"Vzz_1e21_V_per_m2": -7.2, "asymmetry": 0.22, "isotope": "49Ti", "quadrupole_coupling_size_MHz": 43.0, "highest_NQR_line_MHz": 9.17}, "C1": {"Vzz_1e21_V_per_m2": 3.5, "asymmetry": 0.32}, "C2": {"Vzz_1e21_V_per_m2": 2.38, "asymmetry": 0.31}, "C3": {"Vzz_1e21_V_per_m2": -3.38, "asymmetry": 0.36}, "C4": {"Vzz_1e21_V_per_m2": 3.97, "asymmetry": 0.05}, "C5": {"Vzz_1e21_V_per_m2": 4.04, "asymmetry": 0.01}, "C6": {"Vzz_1e21_V_per_m2": -1.25, "asymmetry": 0.93}, "C7": {"Vzz_1e21_V_per_m2": 2.58, "asymmetry": 0.05}, "C8": {"Vzz_1e21_V_per_m2": 4.51, "asymmetry": 0.48}, "C9": {"Vzz_1e21_V_per_m2": 3.46, "asymmetry": 0.29}, "C10": {"Vzz_1e21_V_per_m2": 3.6, "asymmetry": 0.03}, "C11": {"Vzz_1e21_V_per_m2": 0.91, "asymmetry": 0.26}, "C12": {"Vzz_1e21_V_per_m2": 1.19, "asymmetry": 0.29}, "O1": {"Vzz_1e21_V_per_m2": -19.1, "asymmetry": 0.9, "isotope": "17O", "quadrupole_coupling_size_MHz": 11.8, "highest_NQR_line_MHz": 3.18}, "O2": {"Vzz_1e21_V_per_m2": 12.7, "asymmetry": 0.61, "isotope": "17O", "quadrupole_coupling_size_MHz": 7.84, "highest_NQR_line_MHz": 2.21}, "Cl1": {"Vzz_1e21_V_per_m2": 8.49, "asymmetry": 0.11, "Vzz_axis": "towards a neighbouring Ti", "isotope": "35Cl", "quadrupole_coupling_size_MHz": 16.8, "highest_NQR_line_MHz": 8.4}, "Cl2": {"Vzz_1e21_V_per_m2": 8.77, "asymmetry": 0.07, "Vzz_axis": "towards a neighbouring Ti", "isotope": "35Cl", "quadrupole_coupling_size_MHz": 17.3, "highest_NQR_line_MHz": 8.67}}}, "ground_state": {"method": "r²SCAN+rVV10", "program": "dft", "energy_above_hull_meV_per_atom": 159, "magnetic_order": "none"}, "notes_on_the_results": {"notes": ["By Löwdin's projections, Cl1's p orbital along the axis of Vzz holds 1.74 electrons, and the two across it 1.89 each on average; Cl2's p orbital along the axis of Vzz holds 1.74 electrons, and the two across it 1.90 each on average. These counts move charge from anions to cations, so they compare only between sites with like neighbours, and to about 0.03 electron. In our tests an imbalance of under 0.2 electron followed the gradient poorly.", "Where the asymmetry is near 1, Vzz's sign and axis say little."]}, "run_times": {"this_property": ["r²SCAN+rVV10 single point with electric field gradients (69 atoms, 75 k-points): 47 s on 16 vCPUs (AMD EPYC).", "r²SCAN+rVV10 single point (69 atoms, 75 k-points): 45 s on 16 vCPUs (AMD EPYC).", "Together these used 25 vCPU-minutes."]}}